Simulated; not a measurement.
{"formula": "Pr7SiBr12", "space_group": "R-3", "property": "electric field gradients and quadrupole couplings", "method": {"name": "r²SCAN+rVV10", "program": "our DFT code", "known_error": "In our tests on 74 crystals, 83 quadrupole couplings of various elements lay typically 10% from the measured ones, and within 25% four times in five, though small ones can be far off."}, "notes": ["The gradients are for atoms at rest. Vzz is the tensor's principal value of largest size. A coupling is the size of eQVzz/h, for the isotope's tabulated quadrupole moment Q (Stone, IAEA, INDC(NDS)-0833, 2021). A site's number counts its element's sites in the structure's order.", "In our tests on five metals of lanthanides with 4f in the core, each relaxed in both codes, our DFT code's and VASP's gradients at atoms other than the lanthanide and Pt differed by up to a quarter, and small ones and their asymmetries by more.", "Any hyperfine field from the 4f moments of Pr is left out.", "The remaining notes are on the crystal's structure and ground state.", "Pr is calculated as trivalent, with its 4f electrons held in the core, so their moment and levels are left out. Its PAW file is pslibrary's, regenerated with an added f projector that was set by agreement with VASP."], "caution": "Some of these results are doubtful; see the notes after them.", "structure": {"cell": {"a": 15.056, "c": 10.193}, "sites": [["Pr", "3a", 0, 0, 0], ["Pr", "18f", 0.0502, 0.1718, 0.3414], ["Si", "3b", 0, 0, 0.5], ["Br", "18f", 0.0222, 0.591, 0.1696], ["Br", "18f", 0.0534, 0.1862, 0.843]], "relaxed_in": "r²SCAN+rVV10", "starting_structure": "a calculated one from the Alexandria database"}, "values": {"sites": {"Pr1": {"Vzz_1e21_V_per_m2": null}, "Pr2": {"Vzz_1e21_V_per_m2": null}, "Si": {"Vzz_1e21_V_per_m2": 0.54, "asymmetry": 0.0}, "Br1": {"Vzz_1e21_V_per_m2": -9.24, "asymmetry": 0.77, "Vzz_axis": "at 89° to its shortest bond (to Pr)", "isotope": "79Br", "quadrupole_coupling_size_MHz": 69.0, "highest_NQR_line_MHz": 37.7}, "Br2": {"Vzz_1e21_V_per_m2": 2.73, "asymmetry": 0.34, "Vzz_axis": "towards a neighbouring Pr", "isotope": "79Br", "quadrupole_coupling_size_MHz": 20.4, "highest_NQR_line_MHz": 10.4}}}, "ground_state": {"method": "r²SCAN+rVV10", "program": "our DFT code", "energy_above_hull_meV_per_atom": 19, "magnetic_order_without_4f_moments": "none"}, "notes_on_the_results": {"notes": ["In 10²¹ V/m², Vzz comes out as +1.87 (asymmetry 0.00) at Pr1 and −8.91 (asymmetry 0.03) at Pr2. That isn't given as a value, since the 4f electrons are frozen as a round shell, which leaves out their own gradient.", "By Löwdin's projections, Br1's p orbital along the axis of Vzz holds 1.88 electrons, and the two across it 1.76 each on average; Br2's p orbital along the axis of Vzz holds 1.77 electrons, and the two across it 1.79 each on average. These counts move charge from anions to cations, so they compare only between sites with like neighbours, and to about 0.03 electron. In our tests an imbalance of under 0.2 electron followed the gradient poorly.", "At Si, a coarser mesh of k-points may change the gradient by up to a quarter, or by 0.04 × 10²¹ V/m² where it is small.", "The remaining notes are on the crystal's structure and ground state.", "In our runs, under 1% of the halogen-rich crystals that began from a measured structure were metals without moments. So the real crystal may distort, split its valences or take moments, and have a gap, though HSE06 seldom opened one in such a metal's own structure."]}, "run_times": {"this_property": ["Our DFT code, r²SCAN+rVV10 single point with electric field gradients, 2 runs (20 atoms): 33 s (162 k-points) and 34 s (7×7×7 k-mesh) on 16 vCPUs (Intel Xeon).", "Our DFT code, r²SCAN+rVV10 single point (20 atoms, 162 k-points): 49 s on 16 vCPUs (Intel Xeon).", "Together these used 31 vCPU-minutes."]}}